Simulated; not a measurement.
{"formula": "SrCo2Si2", "space_group": "Cmcm", "property": "relaxed structure and formation energy", "method": {"name": "r²SCAN", "program": "dft", "known_error": "On magnetic metals in our tests, it missed measured formation enthalpies by 0.08 eV per atom and volumes by 2% on average. Its competing phases and elements may have used any of our builds. Put on one zero, their energies agreed within 0.13 meV per atom in nine of ten, but about one magnetic run in fifty ended in another state."}, "notes": ["A learned potential took the relaxation's first steps, and DFT finished it. No distortion of lower symmetry was looked for, except any that an order of spins or orbitals brings, so the crystal may be unstable against one.", "The hull is built from a list of measured and predicted phases of these elements, in the same method. Most of those were relaxed by a learned potential and then loosely by DFT, which in a few left the potential's cell as it was.", "In our tests the cohesive energies of 22 transition metals missed by 0.4 eV per atom on average, and a compound carries its elements' errors in proportion.", "The formation energy is relative to fcc Sr (ferromagnetic in r²SCAN, unlike the real metal; the moments lower that metal by about 8 meV per Sr atom), ferromagnetic fcc Co (lower in r²SCAN than its usual form) and diamond Si.", "r²SCAN puts the magnetic metals Cr, Fe and Co too low in energy beside many of their compounds, so one that has been made can seem unstable, most of all where that element is among its competing phases. In our tests, the formation energies of CoSb, Co₂P, Zr₂Co, HfCo₂, FeGe, FeSi and Cr₃Si lay about 0.1 to 0.2 eV per atom above measured ones, but those of Pt's alloys with Cr or Fe (CrPt₃, FePt, FePt₃ and Fe₃Pt) lay about as far below."], "caution": "Some of these results are doubtful; see the notes after them.", "structure": {"cell": {"a": 6.564, "b": 5.33, "c": 10.484}, "sites": [["Sr", "4c", 0, 0.2086, 0.25], ["Co", "8e", 0.2124, 0, 0], ["Si", "8f", 0, 0.3033, 0.5578]], "relaxed_in": "r²SCAN", "before_relaxation": {"source": "a calculated one from the Alexandria database", "space_group": "Cmcm", "cell": {"a": 6.597, "b": 5.371, "c": 10.426}, "sites": [["Sr", "4c", 0, 0.2087, 0.25], ["Co", "8e", 0.2126, 0, 0], ["Si", "8f", 0, 0.3035, 0.5606]]}}, "values": {"formation_energy_eV_per_atom": -0.38, "energy_above_hull_meV_per_atom": 75, "cohesive_energy_eV_per_atom": 4.5, "band_gap_eV": 0.0, "states_at_fermi_level_per_eV_per_atom": 0.09, "unenhanced_sommerfeld_coefficient_mJ_per_K2_per_mol_of_atoms": 0.2, "density_g_per_cm3": 4.74, "volume_Å3_per_atom": 18.34, "magnetic_order": "antiferromagnetic", "kind_of_order_is_decided_in_this_method": true, "net_moment_μB_per_formula_unit": 0.0, "dimensions_of_bonding": 3, "is_polar": false, "nearest_neighbours_Å": {"Co–Si": 2.22, "Sr–Co": 3.17}, "neighbours": {"Sr": "8 Co (4 at 3.17 and 4 at 3.58 Å) and 10 Si (6 at 3.27 to 3.39 and 4 at 3.85 Å)", "Co": "4 Si (2 at 2.22 and 2 at 2.24 Å), 3 Co (2 at 2.71 and 1 at 2.79 Å) and 4 Sr (2 at 3.17 and 2 at 3.58 Å)", "Si": "4 Co (2 at 2.22 and 2 at 2.24 Å), 1 Si at 2.42 Å and 5 Sr (3 at 3.27 to 3.39 and 2 at 3.85 Å) [3 more Si at 3.45 to 3.54 Å]"}, "lowest_mixture_of_other_formulas": [{"formula": "SrCoSi", "space_group": "P4/nmm", "share_of_atoms": 0.6, "formation_energy_eV_per_atom": -0.423, "structure_is_by_analogy": true}, {"formula": "CoSi", "space_group": "P2_13", "share_of_atoms": 0.4, "formation_energy_eV_per_atom": -0.479, "structure_is_from": "the Materials Project"}], "energy_above_that_mixture_meV_per_atom": 65}, "notes_on_the_results": {"notes": ["The states at the Fermi level are averaged over about 0.1 eV. Its bands overlap so little that this average may be what gives it most of them, so they and the Sommerfeld coefficient are only rough.", "The crystal lies 75 meV per atom above another structure of this formula, one from the Materials Project in space group I4/mmm. That structure has a formation energy of −0.455 eV per atom and 16.5 Å³ per atom, and is listed with 5 atoms in its primitive cell. On its own mesh of k-points, that structure's gap is zero in r²SCAN. The Materials Project or the COD lists a sample in that space group.", "DFT often gives a metal weak moments that the real one lacks, so this one's may not be real.", "It has no gap, as the valence and conduction bands overlap, by at least 0.05 eV."]}, "run_times": {"relaxation_and_ground_state": ["The learned potential PET-OMat, first guess at the structure, which DFT may not use (10 atoms): 11 s on 4 vCPUs (AMD EPYC).", "r²SCAN single point, 9 runs (10 atoms): from 14 s (216 k-points, light settings) to 52 s (216 k-points, spin-polarised, light settings) on 4 vCPUs (Intel Xeon), summing to 4.7 min.", "r²SCAN single point, 15 runs (spin-polarised): from 9 s to 28 s (both of those: 20 atoms, 120 k-points, light settings) on 16 vCPUs, summing to 4.6 min.", "r²SCAN relaxation, 3 runs (10 atoms, 216 k-points): from 5 s (5 steps) to 39 s (spin-polarised, 5 steps) on 16 vCPUs, summing to 53 s.", "r²SCAN single point with band energies, 5 runs (10 atoms, 512 k-points, spin-polarised): from 17 s (bands at 10 k-points) to 63 s (bands at 361 k-points) on 16 vCPUs, summing to 2.6 min.", "Together these used 2.5 vCPU-hours."]}}